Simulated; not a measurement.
{"series": "The residual resistivity of Mo3Si (A15) with vacancies on sites of Mo", "what_changes": "their number", "about": "These values are gathered from the members' own records, and the series may have further members that aren't given here. A pair of members is compared in the methods that have both. The methods disagree on it if two put it in opposite orders, each by more than any stated margin, and it's otherwise too close to tell if one is within that margin. Signs are counted likewise. A percentage is null where the mean size is within the margin. Agreement between methods doesn't show that they're right.", "quantities": [{"quantity": "the residual resistivity, in µΩ·cm", "methods_and_checks": ["The Kubo–Greenwood formula on plane-wave DFT in VASP, with our own extrapolation from an added scattering rate η to none, in three random supercells of about 200 sites, with their atoms at rest after relaxations by a learned potential and then PBEsol. The cells' scatter leaves a value unsure by several per cent or more, in all the methods alike, so close members' order is unsure. We didn't calculate whether a crystal would hold so much disorder. We compared about 680 of our results with about 3 defects for each 100 sites, in PBEsol, with the dilute limit by another method and program, which they needn't match exactly. In hosts with ample carriers, about 530 defects with no spin gave a median of 0.99 times that limit, with four fifths between 0.78 and 1.22 times, and all between 0.3 and 2.5. Another 70 weak scatterers, whose limit is under 5 µΩ·cm, gave 0.8 to 2.3 times, and 34 that were run with spin 0.2 to 1.9. In semimetals and other hosts with few carriers, 46 gave 0.1 to 3.3 times. That leaves out the cases that we call unresolved and ten whose guests lay in another place, and no larger amount was compared. The functionals share these errors, so their spread is no bound on them. This method narrowly passed its lab check on crystals. r²SCAN (or PBEsol, for three with moments) was off by a factor of 1.32 on average, where our limit for passing is 1.35, against the measured residual resistivities of 21 crystals with 2 to 26% of vacancies or solutes. It gave 0.6 to 1.3 times the measured value, but 3.5 times for one nitride whose perfect crystal is unstable. It put in the right order all ten pairs that differ only in amount, and whose measured values differ by over 20%. None had interstitials or exchanged atoms, and none was of NiAl, TiN, Ru, Mo, Rh or Ir."], "members": [{"member": "3.1 for each 100 of all its sites, which is 4% of its Mo sites", "r²SCAN": 65.4, "PBEsol": 64.3, "LDA": 63.7}, {"member": "6.2 for each 100 of all its sites, which is 8% of its Mo sites", "r²SCAN": 105.0, "PBEsol": 104.0, "LDA": 103.0}, {"member": "12.0 for each 100 of all its sites, which is 16% of its Mo sites", "r²SCAN": 135.0, "PBEsol": 132.0, "LDA": 131.0}], "agreement": {"margin": 2.0, "all methods": {"on_each_member's_sign": {"agree": 3, "disagree": 0}, "on_each_pair's_order": {"agree": 3, "disagree": 0}}, "PBEsol against r²SCAN": {"on_each_member's_sign": {"agree": 3, "disagree": 0}, "on_each_pair's_order": {"agree": 3, "disagree": 0}, "mean_difference": -1.7, "mean_absolute_difference_as_percent_of_the_mean_size": 1.7, "mean_absolute_difference_in_changes_between_members_as_percent_of_their_mean_size": 2.9}, "LDA against r²SCAN": {"on_each_member's_sign": {"agree": 3, "disagree": 0}, "on_each_pair's_order": {"agree": 3, "disagree": 0}, "mean_difference": -2.57, "mean_absolute_difference_as_percent_of_the_mean_size": 2.5, "mean_absolute_difference_in_changes_between_members_as_percent_of_their_mean_size": 3.3}}}]}